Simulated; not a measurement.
{"formula": "MgCN2", "space_group": "P6_3/mmc", "property": "orbital make-up of the electronic states", "method": {"name": "r²SCAN, with Löwdin's projections of the states", "program": "our DFT code", "known_error": "In our tests on 61 crystals, our DFT code and VASP agreed within 0.05 eV on a centre and 1 point on a share nine times in ten, but another choice of orbitals often changes a share by 10 to 60% of itself, and typically moves a centre by 0.1 eV, or by 0.3 for an early metal's d and 0.7 for a metal's p."}, "notes": ["Our DFT code projects the states on free atoms' orbitals, made orthogonal by Löwdin's method, and our own script averages over energy, so counts and shares are approximate.", "A shell's centre is the mean energy of the middle 80% of its filled states, over all its element's atoms, and its marks are the means around their 10% and 90% points. Its count includes its share of the bonds, so a formally empty shell has one too.", "What a shell has below the lowest energy that is counted, as in the 2s bands of N, O and F, is left out, so its count can be short.", "Energies are from the valence-band top, and states are counted down to −12 eV. A shell may have gaps between its marks, so its centre is a mean and needn't be a level. Weight in a distant band can pull a mark far out, and the centre too.", "The shares of the highest filled and the lowest empty state are means over any states that are degenerate with them. Those within 0.3 eV can differ, since a flatter band nearby can outweigh that state.", "The rest of the states lies in shells that aren't named, such as most elements' outer s, or in no orbital, as between the atoms. Most metals' empty p shells aren't projected on, so their neighbours' counts and shares take in part of that weight.", "The remaining notes are on the crystal's structure and ground state.", "The gap in r²SCAN is typically 20 to 30% too narrow, by our tests."], "structure": {"cell": {"a": 3.263, "c": 9.421}, "sites": [["Mg", "2a", 0, 0, 0], ["C", "2c", "1/3", "2/3", 0.25], ["N", "4f", "1/3", "2/3", 0.1202]], "relaxed_in": "r²SCAN", "starting_structure": "a calculated one from the Alexandria database"}, "values": {"filled_shells": {"C 2p": {"electrons_per_atom": 1.9, "centre_eV": -5.05, "lower_mark_eV": -6.3, "upper_mark_eV": -4.2}, "N 2p": {"electrons_per_atom": 4.2, "centre_eV": -3.62, "lower_mark_eV": -6.8, "upper_mark_eV": -0.7}}, "shares_within_0.3_eV_of_the_valence_band_top_percent": {"N 2p": 98, "the rest": 2}, "shares_within_0.3_eV_of_the_conduction_band_bottom_percent": {"C 2p": 47, "N 2p": 25, "the rest": 28}, "shares_of_the_highest_filled_state_percent": {"N 2p": 99, "the rest": 1}, "shares_of_the_lowest_empty_state_percent": {"C 2p": 46, "N 2p": 23, "the rest": 30}}, "ground_state": {"method": "r²SCAN", "program": "our DFT code", "energy_above_hull_meV_per_atom": 0, "magnetic_order": "none"}, "run_times": {"this_property": ["Our DFT code, r²SCAN single point with density of states (8 atoms, 243 k-points, 2,400-point k-mesh for the density of states): 9 s on 4 vCPUs (AMD EPYC)."]}}